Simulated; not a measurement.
{"material": "amorphous Zr₀.₈Si₀.₂O₁.₇₁N₀.₁₉ on 4H-SiC", "family": "amorphous insulators on GaN and silicon carbide", "design": {"channel": "4H-SiC", "host": "Zr", "guest": "Si", "share": 0.2, "nitrogen": 0.1}, "what": "one periodic stack of amorphous Zr₀.₈Si₀.₂O₁.₇₁N₀.₁₉ and 4H-SiC(0001), with two interfaces", "formula": "Zr28C120H24N8O70Si127", "method": "Quenched from the melt with the learned potential PET-MAD, and partly relaxed in r²SCAN with the channel's inner planes held. The barriers use this stack's line-up, HSE06 edges for the channel, and dielectric-dependent PBE0 edges for the vibrating glass. The channel is two mirrored halves, whose backs are capped with hydrogen and face each other across a gap.", "check_against_measurements": {"summary": "Barriers for holes were compared with 18 photoemission values from three groups, mostly of simple oxides on GaN. A change of insulator within one group's values was 0.63 eV off, against 1.03 eV for predicting no change, but among the metal oxides alone it was hardly better than predicting no change. Barriers for electrons failed the same check (1.6 eV off, no better than no change), and oxynitrides, the interface's own dipole and the other properties are unchecked.", "properties": {"barrier for holes": {"bar": "missed, with an error in a change of 0.63 eV, where 0.5 was allowed and predicting no change gives 1.03", "least_change_taken_as_resolved": "0.65 eV"}}, "failed": {"barrier for electrons": "an error in a change of 1.63 eV, against a bar of 0.50 and 1.60 for predicting no change"}}, "known_limit": "Against 12 measured cases on GaN and SiC, ten of this method's conduction edges were within about 0.8 eV, as often high as low. MgO's was about 3 eV too low, and that of an oxide of Al and Ti 1.5 eV too high. So a change in the barrier for electrons between insulators was no better than predicting none.", "caveats": ["By our own rule, a cell is partly crystallised if its cations' strongest Bragg peak is over half a perfect crystal's. Glassy ones have 0.15 to 0.4 of it, and some lie between.", "The hybrid's gaps of these glasses can miss those of real films by about 2 eV either way. Silica's is 9.9 eV against a measured 8.9 (Afanas'ev and Stesmans, 2000), and MgO's barriers on GaN are 2.3 eV for holes and 0.1 for electrons, against a measured 1.2 and 2.8 (Supardan and colleagues, 2019)."], "quench_ps": 13.8, "partly_crystallised": false, "strongest_bragg_peak_of_the_cations": 0.243, "barriers_ev": {"electrons": 0.212, "holes": 1.833}, "r2scan_gap_at_one_k_point_ev": 2.038, "largest_force_left_ev_angstrom": 0.104, "structure_from_learned_potential": {"lattice_angstrom": [[9.228, 5.328, 0.0], [-9.228, 5.328, 0.0], [0.0, 0.0, 44.963]], "sites_fractional": [["Si", 0.9998, 0.5003, 0.6092], ["Si", 0.1677, 0.8397, 0.6106], ["Si", 0.9978, 0.9986, 0.6104], ["Si", 0.1679, 0.3341, 0.6098], ["Si", 0.3292, 0.6661, 0.6085], ["Si", 0.3361, 0.1706, 0.6096], ["Si", 0.5014, 0.5068, 0.6083], ["Si", 0.6627, 0.8375, 0.6133], ["Si", 0.4991, 0.0031, 0.6078], ["Si", 0.6671, 0.335, 0.6073], ["Si", 0.8364, 0.6682, 0.6101], ["Si", 0.834, 0.169, 0.6089], ["C", 0.1645, 0.6701, 0.5962], ["C", 0.3329, 0.0034, 0.5954], ["C", 0.1667, 0.1667, 0.5966], ["C", 0.3322, 0.5011, 0.5949], ["C", 0.4979, 0.834, 0.5959], ["C", 0.4999, 0.3372, 0.5952], ["C", 0.6701, 0.6733, 0.5971], ["C", 0.8313, 0.9998, 0.5966], ["C", 0.6671, 0.1679, 0.5944], ["C", 0.8349, 0.5022, 0.595], ["C", 0.0006, 0.8346, 0.5956], ["C", 0.0019, 0.3351, 0.5956], ["Si", 0.166, 0.6675, 0.5537], ["Si", 0.3328, 0.0004, 0.5534], ["Si", 0.1665, 0.1664, 0.554], ["Si", 0.3329, 0.5, 0.5532], ["Si", 0.5001, 0.8333, 0.5537], ["Si", 0.4996, 0.3338, 0.5533], ["Si", 0.6678, 0.6688, 0.5543], ["Si", 0.8324, 0.9991, 0.5542], ["Si", 0.6668, 0.1666, 0.553], ["Si", 0.834, 0.5008, 0.5533], ["Si", 0.0, 0.8334, 0.5538], ["Si", 0.0004, 0.3335, 0.5535], ["C", 0.1667, 0.5, 0.5396], ["C", 0.3333, 0.8333, 0.5396], ["C", 0.1667, 1.0, 0.5396], ["C", 0.3333, 0.3333, 0.5396], ["C", 0.5, 0.6667, 0.5396], ["C", 0.5, 0.1667, 0.5396], ["C", 0.6667, 0.5, 0.5396], ["C", 0.8333, 0.8333, 0.5396], ["C", 0.6667, 1.0, 0.5396], ["C", 0.8333, 0.3333, 0.5396], ["C", 0.0, 0.6667, 0.5396], ["C", 0.0, 0.1667, 0.5396], ["Si", 0.1667, 0.5, 0.4975], ["Si", 0.3333, 0.8333, 0.4975], ["Si", 0.1667, 1.0, 0.4975], ["Si", 0.3333, 0.3333, 0.4975], ["Si", 0.5, 0.6667, 0.4975], ["Si", 0.5, 0.1667, 0.4975], ["Si", 0.6667, 0.5, 0.4975], ["Si", 0.8333, 0.8333, 0.4975], ["Si", 0.6667, 1.0, 0.4975], ["Si", 0.8333, 0.3333, 0.4975], ["Si", 0.0, 0.6667, 0.4975], ["Si", 0.0, 0.1667, 0.4975], ["C", 0.1667, 0.6667, 0.4835], ["C", 0.3333, 0.0, 0.4835], ["C", 0.1667, 0.1667, 0.4835], ["C", 0.3333, 0.5, 0.4835], ["C", 0.5, 0.8333, 0.4835], ["C", 0.5, 0.3333, 0.4835], ["C", 0.6667, 0.6667, 0.4835], ["C", 0.8333, 0.0, 0.4835], ["C", 0.6667, 0.1667, 0.4835], ["C", 0.8333, 0.5, 0.4835], ["C", 0.0, 0.8333, 0.4835], ["C", 0.0, 0.3333, 0.4835], ["Si", 0.1667, 0.6667, 0.4415], ["Si", 0.3333, 0.0, 0.4415], ["Si", 0.1667, 0.1667, 0.4415], ["Si", 0.3333, 0.5, 0.4415], ["Si", 0.5, 0.8333, 0.4415], ["Si", 0.5, 0.3333, 0.4415], ["Si", 0.6667, 0.6667, 0.4415], ["Si", 0.8333, 0.0, 0.4415], ["Si", 0.6667, 0.1667, 0.4415], ["Si", 0.8333, 0.5, 0.4415], ["Si", 0.0, 0.8333, 0.4415], ["Si", 0.0, 0.3333, 0.4415], ["C", 1.0, 0.5, 0.4276], ["C", 0.1667, 0.8333, 0.4276], ["C", 0.0, 0.0, 0.4276], ["C", 0.1667, 0.3333, 0.4276], ["C", 0.3333, 0.6667, 0.4276], ["C", 0.3333, 0.1667, 0.4276], ["C", 0.5, 0.5, 0.4276], ["C", 0.6667, 0.8333, 0.4276], ["C", 0.5, 1.0, 0.4276], ["C", 0.6667, 0.3333, 0.4276], ["C", 0.8333, 0.6667, 0.4276], ["C", 0.8333, 0.1667, 0.4276], ["Si", 1.0, 0.5, 0.3855], ["Si", 0.1667, 0.8333, 0.3855], ["Si", 0.0, 0.0, 0.3855], ["Si", 0.1667, 0.3333, 0.3855], ["Si", 0.3333, 0.6667, 0.3855], ["Si", 0.3333, 0.1667, 0.3855], ["Si", 0.5, 0.5, 0.3855], ["Si", 0.6667, 0.8333, 0.3855], ["Si", 0.5, 1.0, 0.3855], ["Si", 0.6667, 0.3333, 0.3855], ["Si", 0.8333, 0.6667, 0.3855], ["Si", 0.8333, 0.1667, 0.3855], ["C", 0.1667, 0.6667, 0.3715], ["C", 0.3333, 0.0, 0.3715], ["C", 0.1667, 0.1667, 0.3715], ["C", 0.3333, 0.5, 0.3715], ["C", 0.5, 0.8333, 0.3715], ["C", 0.5, 0.3333, 0.3715], ["C", 0.6667, 0.6667, 0.3715], ["C", 0.8333, 0.0, 0.3715], ["C", 0.6667, 0.1667, 0.3715], ["C", 0.8333, 0.5, 0.3715], ["C", 0.0, 0.8333, 0.3715], ["C", 0.0, 0.3333, 0.3715], ["H", 0.1667, 0.6667, 0.3477], ["H", 0.3333, 0.0, 0.3477], ["H", 0.1667, 0.1667, 0.3477], ["H", 0.3333, 0.5, 0.3477], ["H", 0.5, 0.8333, 0.3477], ["H", 0.5, 0.3333, 0.3477], ["H", 0.6667, 0.6667, 0.3477], ["H", 0.8333, 0.0, 0.3477], ["H", 0.6667, 0.1667, 0.3477], ["H", 0.8333, 0.5, 0.3477], ["H", 0.0, 0.8333, 0.3477], ["H", 0.0, 0.3333, 0.3477], ["Si", 0.999, 0.5011, 0.9983], ["Si", 0.1657, 0.831, 0.9992], ["Si", 0.0055, 0.0014, 0.0018], ["Si", 0.1661, 0.3347, 0.9994], ["Si", 0.3286, 0.6646, 0.9979], ["Si", 0.3363, 0.1739, 0.0004], ["Si", 0.5031, 0.5049, 0.9992], ["Si", 0.6632, 0.8374, 0.0002], ["Si", 0.4961, 0.9992, 0.9987], ["Si", 0.6638, 0.3354, 0.9995], ["Si", 0.8365, 0.6724, 0.0], ["Si", 0.8328, 0.1691, 0.999], ["C", 0.1649, 0.6657, 0.0134], ["C", 0.331, 0.0017, 0.0128], ["C", 0.1685, 0.1703, 0.0145], ["C", 0.3336, 0.5015, 0.0127], ["C", 0.4949, 0.8326, 0.0134], ["C", 0.5013, 0.3379, 0.0149], ["C", 0.6685, 0.6715, 0.0137], ["C", 0.8351, 0.0024, 0.0133], ["C", 0.6648, 0.167, 0.013], ["C", 0.8334, 0.5024, 0.0128], ["C", 0.0023, 0.8343, 0.0145], ["C", 0.9997, 0.3358, 0.0134], ["Si", 0.1664, 0.6662, 0.0555], ["Si", 0.333, 0.0002, 0.0554], ["Si", 0.1673, 0.1677, 0.0563], ["Si", 0.3333, 0.5004, 0.0553], ["Si", 0.4985, 0.8329, 0.0555], ["Si", 0.5004, 0.3342, 0.0562], ["Si", 0.6669, 0.6672, 0.0558], ["Si", 0.8335, 0.0006, 0.0557], ["Si", 0.6662, 0.1666, 0.0554], ["Si", 0.8334, 0.5003, 0.0554], ["Si", 0.0005, 0.8332, 0.0563], ["Si", 1.0, 0.3341, 0.0555], ["C", 0.1667, 0.5, 0.0699], ["C", 0.3333, 0.8333, 0.0699], ["C", 0.1667, 1.0, 0.0699], ["C", 0.3333, 0.3333, 0.0699], ["C", 0.5, 0.6667, 0.0699], ["C", 0.5, 0.1667, 0.0699], ["C", 0.6667, 0.5, 0.0699], ["C", 0.8333, 0.8333, 0.0699], ["C", 0.6667, 1.0, 0.0699], ["C", 0.8333, 0.3333, 0.0699], ["C", 0.0, 0.6667, 0.0699], ["C", 0.0, 0.1667, 0.0699], ["Si", 0.1667, 0.5, 0.112], ["Si", 0.3333, 0.8333, 0.112], ["Si", 0.1667, 1.0, 0.112], ["Si", 0.3333, 0.3333, 0.112], ["Si", 0.5, 0.6667, 0.112], ["Si", 0.5, 0.1667, 0.112], ["Si", 0.6667, 0.5, 0.112], ["Si", 0.8333, 0.8333, 0.112], ["Si", 0.6667, 1.0, 0.112], ["Si", 0.8333, 0.3333, 0.112], ["Si", 0.0, 0.6667, 0.112], ["Si", 0.0, 0.1667, 0.112], ["C", 0.1667, 0.6667, 0.126], ["C", 0.3333, 0.0, 0.126], ["C", 0.1667, 0.1667, 0.126], ["C", 0.3333, 0.5, 0.126], ["C", 0.5, 0.8333, 0.126], ["C", 0.5, 0.3333, 0.126], ["C", 0.6667, 0.6667, 0.126], ["C", 0.8333, 0.0, 0.126], ["C", 0.6667, 0.1667, 0.126], ["C", 0.8333, 0.5, 0.126], ["C", 0.0, 0.8333, 0.126], ["C", 0.0, 0.3333, 0.126], ["Si", 0.1667, 0.6667, 0.168], ["Si", 0.3333, 0.0, 0.168], ["Si", 0.1667, 0.1667, 0.168], ["Si", 0.3333, 0.5, 0.168], ["Si", 0.5, 0.8333, 0.168], ["Si", 0.5, 0.3333, 0.168], ["Si", 0.6667, 0.6667, 0.168], ["Si", 0.8333, 0.0, 0.168], ["Si", 0.6667, 0.1667, 0.168], ["Si", 0.8333, 0.5, 0.168], ["Si", 0.0, 0.8333, 0.168], ["Si", 0.0, 0.3333, 0.168], ["C", 1.0, 0.5, 0.1819], ["C", 0.1667, 0.8333, 0.1819], ["C", 0.0, 0.0, 0.1819], ["C", 0.1667, 0.3333, 0.1819], ["C", 0.3333, 0.6667, 0.1819], ["C", 0.3333, 0.1667, 0.1819], ["C", 0.5, 0.5, 0.1819], ["C", 0.6667, 0.8333, 0.1819], ["C", 0.5, 1.0, 0.1819], ["C", 0.6667, 0.3333, 0.1819], ["C", 0.8333, 0.6667, 0.1819], ["C", 0.8333, 0.1667, 0.1819], ["Si", 1.0, 0.5, 0.224], ["Si", 0.1667, 0.8333, 0.224], ["Si", 0.0, 0.0, 0.224], ["Si", 0.1667, 0.3333, 0.224], ["Si", 0.3333, 0.6667, 0.224], ["Si", 0.3333, 0.1667, 0.224], ["Si", 0.5, 0.5, 0.224], ["Si", 0.6667, 0.8333, 0.224], ["Si", 0.5, 1.0, 0.224], ["Si", 0.6667, 0.3333, 0.224], ["Si", 0.8333, 0.6667, 0.224], ["Si", 0.8333, 0.1667, 0.224], ["C", 0.1667, 0.6667, 0.238], ["C", 0.3333, 0.0, 0.238], ["C", 0.1667, 0.1667, 0.238], ["C", 0.3333, 0.5, 0.238], ["C", 0.5, 0.8333, 0.238], ["C", 0.5, 0.3333, 0.238], ["C", 0.6667, 0.6667, 0.238], ["C", 0.8333, 0.0, 0.238], ["C", 0.6667, 0.1667, 0.238], ["C", 0.8333, 0.5, 0.238], ["C", 0.0, 0.8333, 0.238], ["C", 0.0, 0.3333, 0.238], ["H", 0.1667, 0.6667, 0.2618], ["H", 0.3333, 0.0, 0.2618], ["H", 0.1667, 0.1667, 0.2618], ["H", 0.3333, 0.5, 0.2618], ["H", 0.5, 0.8333, 0.2618], ["H", 0.5, 0.3333, 0.2618], ["H", 0.6667, 0.6667, 0.2618], ["H", 0.8333, 0.0, 0.2618], ["H", 0.6667, 0.1667, 0.2618], ["H", 0.8333, 0.5, 0.2618], ["H", 0.0, 0.8333, 0.2618], ["H", 0.0, 0.3333, 0.2618], ["Zr", 0.0642, 0.8802, 0.9303], ["O", 0.4281, 0.1155, 0.7552], ["O", 0.6725, 0.3395, 0.6432], ["O", 0.2086, 0.2253, 0.7569], ["Zr", 0.9984, 0.1532, 0.9404], ["O", 0.4968, 0.5154, 0.6446], ["O", 0.469, 0.5192, 0.803], ["O", 0.9664, 0.7371, 0.7579], ["Zr", 0.4328, 0.9815, 0.9202], ["Zr", 0.4257, 0.3626, 0.6761], ["Zr", 0.3449, 0.8014, 0.8543], ["O", 0.9363, 0.9755, 0.8277], ["O", 0.3374, 0.4759, 0.6959], ["Si", 0.0141, 0.7492, 0.872], ["Zr", 0.5285, 0.9928, 0.7376], ["O", 0.0315, 0.0087, 0.9648], ["N", 0.1138, 0.9802, 0.787], ["O", 0.4853, 0.0039, 0.8688], ["Zr", 0.6688, 0.0432, 0.6737], ["O", 0.7237, 0.3716, 0.8855], ["O", 0.9501, 0.946, 0.7105], ["O", 0.6527, 0.8355, 0.964], ["O", 0.0235, 0.6844, 0.905], ["O", 0.9836, 0.3729, 0.9097], ["Zr", 0.3619, 0.0222, 0.6791], ["O", 0.1749, 0.288, 0.8283], ["O", 0.0679, 0.1622, 0.8979], ["O", 0.86, 0.1475, 0.8666], ["O", 0.6791, 0.8223, 0.8637], ["O", 0.4805, 0.9869, 0.9627], ["O", 0.992, 0.4954, 0.9612], ["O", 0.4511, 0.4226, 0.7373], ["Zr", 0.884, 0.9656, 0.8741], ["O", 0.7608, 0.0444, 0.7163], ["O", 0.2658, 0.0084, 0.9183], ["O", 0.6922, 0.7816, 0.7354], ["O", 0.8269, 0.1688, 0.6451], ["N", 0.5197, 0.5063, 0.9608], ["O", 0.0751, 0.4592, 0.8415], ["Zr", 0.1143, 0.7016, 0.7266], ["O", 0.1944, 0.6148, 0.6998], ["Zr", 0.056, 0.1302, 0.7967], ["Zr", 0.9023, 0.2611, 0.7418], ["Zr", 0.5562, 0.6192, 0.7639], ["N", 0.5668, 0.1425, 0.7006], ["O", 0.3518, 0.1797, 0.6469], ["O", 0.7013, 0.2135, 0.7519], ["Zr", 0.8167, 0.4657, 0.6737], ["O", 0.1385, 0.7589, 0.8497], ["O", 0.3127, 0.6506, 0.6449], ["O", 0.2897, 0.8452, 0.7555], ["Zr", 0.1683, 0.5902, 0.9271], ["O", 0.0457, 0.9092, 0.882], ["N", 0.6347, 0.8433, 0.6517], ["Zr", 0.4546, 0.7033, 0.677], ["O", 0.5527, 0.4541, 0.8576], ["O", 0.488, 0.3268, 0.9129], ["O", 0.8769, 0.5668, 0.8008], ["Zr", 0.2654, 0.4875, 0.8088], ["O", 0.2055, 0.6346, 0.7945], ["Si", 0.2735, 0.38, 0.7368], ["Zr", 0.1092, 0.4262, 0.6793], ["O", 0.9941, 0.9811, 0.6464], ["O", 0.1525, 0.8153, 0.9628], ["N", 0.4641, 0.8715, 0.699], ["O", 0.3463, 0.1899, 0.7054], ["O", 0.8954, 0.0547, 0.7602], ["O", 0.6914, 0.5978, 0.9035], ["Zr", 0.6042, 0.6433, 0.8394], ["O", 0.1533, 0.3187, 0.9629], ["O", 0.694, 0.4993, 0.7552], ["O", 0.176, 0.8617, 0.6473], ["O", 0.3547, 0.204, 0.9641], ["N", 0.6492, 0.3363, 0.9611], ["O", 0.9375, 0.6475, 0.6991], ["Zr", 0.5638, 0.2973, 0.7319], ["O", 0.8508, 0.6986, 0.9631], ["O", 0.1717, 0.3354, 0.6464], ["O", 0.498, 0.0155, 0.6443], ["O", 0.3218, 0.7782, 0.9028], ["Si", 0.8271, 0.9443, 0.7314], ["O", 0.7272, 0.7223, 0.7984], ["Zr", 0.0969, 0.3411, 0.8763], ["O", 0.8981, 0.3504, 0.6975], ["Si", 0.4988, 0.3437, 0.9493], ["O", 0.8719, 0.7001, 0.8503], ["N", 0.8386, 0.1744, 0.9606], ["O", 0.304, 0.6484, 0.9616], ["Si", 0.344, 0.7887, 0.7847], ["O", 0.307, 0.5114, 0.7601], ["Zr", 0.9286, 0.412, 0.8109], ["Zr", 0.2168, 0.0367, 0.7471], ["O", 0.3947, 0.8937, 0.813], ["O", 0.0087, 0.3124, 0.784], ["Zr", 0.6878, 0.1768, 0.8673], ["O", 0.2483, 0.503, 0.8981], ["O", 0.9952, 0.4899, 0.6463], ["O", 0.489, 0.795, 0.7694], ["O", 0.9447, 0.4859, 0.7515], ["Si", 0.614, 0.4369, 0.8895], ["Zr", 0.6907, 0.7004, 0.9406], ["Zr", 0.0003, 0.845, 0.6769], ["O", 0.108, 0.3243, 0.7203], ["Si", 0.8601, 0.567, 0.7645], ["O", 0.6241, 0.4322, 0.6935], ["Zr", 0.7998, 0.3126, 0.9361], ["Zr", 0.9426, 0.7994, 0.8074], ["N", 0.1807, 0.902, 0.7069], ["O", 0.7471, 0.2658, 0.826], ["O", 0.3974, 0.646, 0.8405], ["O", 0.6525, 0.1316, 0.9128], ["O", 0.8642, 0.9061, 0.9194], ["O", 0.8532, 0.6622, 0.6469]]}, "structure_after_r2scan": {"lattice_angstrom": [[9.228, 5.328, 0.0], [-9.228, 5.328, 0.0], [0.0, 0.0, 44.963]], "sites_fractional": [["Si", 0.9996, 0.4958, 0.6092], ["Si", 0.1666, 0.8353, 0.6099], ["Si", 0.9967, 0.9948, 0.6112], ["Si", 0.166, 0.3302, 0.6092], ["Si", 0.3294, 0.6639, 0.6086], ["Si", 0.3339, 0.1658, 0.6088], ["Si", 0.4989, 0.5036, 0.6084], ["Si", 0.6622, 0.8321, 0.6128], ["Si", 0.4986, 0.9985, 0.6081], ["Si", 0.6626, 0.3329, 0.6082], ["Si", 0.8356, 0.6645, 0.6103], ["Si", 0.8318, 0.1653, 0.6097], ["C", 0.1637, 0.6664, 0.5961], ["C", 0.3328, 0.9995, 0.5952], ["C", 0.1648, 0.1625, 0.5965], ["C", 0.3311, 0.4985, 0.5948], ["C", 0.4978, 0.8311, 0.5957], ["C", 0.4973, 0.3346, 0.595], ["C", 0.6691, 0.6684, 0.597], ["C", 0.8312, 0.9975, 0.597], ["C", 0.6654, 0.1666, 0.5954], ["C", 0.8331, 0.4979, 0.5957], ["C", 0.9992, 0.8315, 0.5958], ["C", 0.9996, 0.3307, 0.5955], ["Si", 0.1658, 0.6668, 0.5537], ["Si", 0.3329, 0.9997, 0.5533], ["Si", 0.1659, 0.1655, 0.5539], ["Si", 0.3328, 0.4996, 0.5532], ["Si", 0.5001, 0.8328, 0.5537], ["Si", 0.4992, 0.3335, 0.5532], ["Si", 0.6677, 0.6678, 0.5542], ["Si", 0.8326, 0.9989, 0.5544], ["Si", 0.6666, 0.1666, 0.5534], ["Si", 0.8336, 0.4998, 0.5535], ["Si", 0.9996, 0.8329, 0.5538], ["Si", 0.9998, 0.3326, 0.5535], ["C", 0.1667, 0.5, 0.5396], ["C", 0.3333, 0.8333, 0.5396], ["C", 0.1667, 1.0, 0.5396], ["C", 0.3333, 0.3333, 0.5396], ["C", 0.5, 0.6667, 0.5396], ["C", 0.5, 0.1667, 0.5396], ["C", 0.6667, 0.5, 0.5396], ["C", 0.8333, 0.8333, 0.5396], ["C", 0.6667, 1.0, 0.5396], ["C", 0.8333, 0.3333, 0.5396], ["C", 0.0, 0.6667, 0.5396], ["C", 0.0, 0.1667, 0.5396], ["Si", 0.1667, 0.5, 0.4975], ["Si", 0.3333, 0.8333, 0.4975], ["Si", 0.1667, 1.0, 0.4975], ["Si", 0.3333, 0.3333, 0.4975], ["Si", 0.5, 0.6667, 0.4975], ["Si", 0.5, 0.1667, 0.4975], ["Si", 0.6667, 0.5, 0.4975], ["Si", 0.8333, 0.8333, 0.4975], ["Si", 0.6667, 1.0, 0.4975], ["Si", 0.8333, 0.3333, 0.4975], ["Si", 0.0, 0.6667, 0.4975], ["Si", 0.0, 0.1667, 0.4975], ["C", 0.1667, 0.6667, 0.4835], ["C", 0.3333, 0.0, 0.4835], ["C", 0.1667, 0.1667, 0.4835], ["C", 0.3333, 0.5, 0.4835], ["C", 0.5, 0.8333, 0.4835], ["C", 0.5, 0.3333, 0.4835], ["C", 0.6667, 0.6667, 0.4835], ["C", 0.8333, 0.0, 0.4835], ["C", 0.6667, 0.1667, 0.4835], ["C", 0.8333, 0.5, 0.4835], ["C", 0.0, 0.8333, 0.4835], ["C", 0.0, 0.3333, 0.4835], ["Si", 0.1667, 0.6667, 0.4415], ["Si", 0.3333, 0.0, 0.4415], ["Si", 0.1667, 0.1667, 0.4415], ["Si", 0.3333, 0.5, 0.4415], ["Si", 0.5, 0.8333, 0.4415], ["Si", 0.5, 0.3333, 0.4415], ["Si", 0.6667, 0.6667, 0.4415], ["Si", 0.8333, 0.0, 0.4415], ["Si", 0.6667, 0.1667, 0.4415], ["Si", 0.8333, 0.5, 0.4415], ["Si", 0.0, 0.8333, 0.4415], ["Si", 0.0, 0.3333, 0.4415], ["C", 1.0, 0.5, 0.4276], ["C", 0.1667, 0.8333, 0.4276], ["C", 0.0, 0.0, 0.4276], ["C", 0.1667, 0.3333, 0.4276], ["C", 0.3333, 0.6667, 0.4276], ["C", 0.3333, 0.1667, 0.4276], ["C", 0.5, 0.5, 0.4276], ["C", 0.6667, 0.8333, 0.4276], ["C", 0.5, 1.0, 0.4276], ["C", 0.6667, 0.3333, 0.4276], ["C", 0.8333, 0.6667, 0.4276], ["C", 0.8333, 0.1667, 0.4276], ["Si", 1.0, 0.5, 0.3855], ["Si", 0.1667, 0.8333, 0.3855], ["Si", 0.0, 0.0, 0.3855], ["Si", 0.1667, 0.3333, 0.3855], ["Si", 0.3333, 0.6667, 0.3855], ["Si", 0.3333, 0.1667, 0.3855], ["Si", 0.5, 0.5, 0.3855], ["Si", 0.6667, 0.8333, 0.3855], ["Si", 0.5, 1.0, 0.3855], ["Si", 0.6667, 0.3333, 0.3855], ["Si", 0.8333, 0.6667, 0.3855], ["Si", 0.8333, 0.1667, 0.3855], ["C", 0.1667, 0.6667, 0.3715], ["C", 0.3333, 0.0, 0.3715], ["C", 0.1667, 0.1667, 0.3715], ["C", 0.3333, 0.5, 0.3715], ["C", 0.5, 0.8333, 0.3715], ["C", 0.5, 0.3333, 0.3715], ["C", 0.6667, 0.6667, 0.3715], ["C", 0.8333, 0.0, 0.3715], ["C", 0.6667, 0.1667, 0.3715], ["C", 0.8333, 0.5, 0.3715], ["C", 0.0, 0.8333, 0.3715], ["C", 0.0, 0.3333, 0.3715], ["H", 0.1667, 0.6667, 0.3477], ["H", 0.3333, 0.0, 0.3477], ["H", 0.1667, 0.1667, 0.3477], ["H", 0.3333, 0.5, 0.3477], ["H", 0.5, 0.8333, 0.3477], ["H", 0.5, 0.3333, 0.3477], ["H", 0.6667, 0.6667, 0.3477], ["H", 0.8333, 0.0, 0.3477], ["H", 0.6667, 0.1667, 0.3477], ["H", 0.8333, 0.5, 0.3477], ["H", 0.0, 0.8333, 0.3477], ["H", 0.0, 0.3333, 0.3477], ["Si", 0.0001, 0.4999, 0.9987], ["Si", 0.1664, 0.8306, 0.9999], ["Si", 0.0065, 0.0009, 0.0015], ["Si", 0.1667, 0.3332, 0.9998], ["Si", 0.3299, 0.6639, 0.9988], ["Si", 0.3375, 0.1726, 0.0006], ["Si", 0.504, 0.5029, 0.9993], ["Si", 0.6642, 0.8352, 0.0003], ["Si", 0.4972, 0.998, 0.9992], ["Si", 0.6656, 0.3337, 0.0001], ["Si", 0.8374, 0.6718, 0.0003], ["Si", 0.8336, 0.1673, 0.9994], ["C", 0.1659, 0.665, 0.0136], ["C", 0.3323, 0.0012, 0.0131], ["C", 0.1695, 0.1692, 0.0144], ["C", 0.3347, 0.5003, 0.0128], ["C", 0.4965, 0.8319, 0.0136], ["C", 0.5022, 0.3365, 0.0151], ["C", 0.669, 0.6698, 0.0139], ["C", 0.8359, 0.0007, 0.0132], ["C", 0.6657, 0.1655, 0.0133], ["C", 0.8347, 0.502, 0.0129], ["C", 0.0029, 0.8342, 0.0147], ["C", 0.0006, 0.3347, 0.0137], ["Si", 0.1664, 0.6659, 0.0557], ["Si", 0.3331, 0.0002, 0.0555], ["Si", 0.1674, 0.1674, 0.0562], ["Si", 0.3336, 0.5, 0.0554], ["Si", 0.4988, 0.8326, 0.0556], ["Si", 0.5005, 0.334, 0.0563], ["Si", 0.6669, 0.6668, 0.0558], ["Si", 0.8337, 0.0002, 0.0557], ["Si", 0.6663, 0.1662, 0.0556], ["Si", 0.8337, 0.5003, 0.0555], ["Si", 0.0005, 0.8333, 0.0563], ["Si", 0.0001, 0.3338, 0.0556], ["C", 0.1667, 0.5, 0.0699], ["C", 0.3333, 0.8333, 0.0699], ["C", 0.1667, 1.0, 0.0699], ["C", 0.3333, 0.3333, 0.0699], ["C", 0.5, 0.6667, 0.0699], ["C", 0.5, 0.1667, 0.0699], ["C", 0.6667, 0.5, 0.0699], ["C", 0.8333, 0.8333, 0.0699], ["C", 0.6667, 1.0, 0.0699], ["C", 0.8333, 0.3333, 0.0699], ["C", 0.0, 0.6667, 0.0699], ["C", 0.0, 0.1667, 0.0699], ["Si", 0.1667, 0.5, 0.112], ["Si", 0.3333, 0.8333, 0.112], ["Si", 0.1667, 1.0, 0.112], ["Si", 0.3333, 0.3333, 0.112], ["Si", 0.5, 0.6667, 0.112], ["Si", 0.5, 0.1667, 0.112], ["Si", 0.6667, 0.5, 0.112], ["Si", 0.8333, 0.8333, 0.112], ["Si", 0.6667, 1.0, 0.112], ["Si", 0.8333, 0.3333, 0.112], ["Si", 0.0, 0.6667, 0.112], ["Si", 0.0, 0.1667, 0.112], ["C", 0.1667, 0.6667, 0.126], ["C", 0.3333, 0.0, 0.126], ["C", 0.1667, 0.1667, 0.126], ["C", 0.3333, 0.5, 0.126], ["C", 0.5, 0.8333, 0.126], ["C", 0.5, 0.3333, 0.126], ["C", 0.6667, 0.6667, 0.126], ["C", 0.8333, 0.0, 0.126], ["C", 0.6667, 0.1667, 0.126], ["C", 0.8333, 0.5, 0.126], ["C", 0.0, 0.8333, 0.126], ["C", 0.0, 0.3333, 0.126], ["Si", 0.1667, 0.6667, 0.168], ["Si", 0.3333, 0.0, 0.168], ["Si", 0.1667, 0.1667, 0.168], ["Si", 0.3333, 0.5, 0.168], ["Si", 0.5, 0.8333, 0.168], ["Si", 0.5, 0.3333, 0.168], ["Si", 0.6667, 0.6667, 0.168], ["Si", 0.8333, 0.0, 0.168], ["Si", 0.6667, 0.1667, 0.168], ["Si", 0.8333, 0.5, 0.168], ["Si", 0.0, 0.8333, 0.168], ["Si", 0.0, 0.3333, 0.168], ["C", 1.0, 0.5, 0.1819], ["C", 0.1667, 0.8333, 0.1819], ["C", 0.0, 0.0, 0.1819], ["C", 0.1667, 0.3333, 0.1819], ["C", 0.3333, 0.6667, 0.1819], ["C", 0.3333, 0.1667, 0.1819], ["C", 0.5, 0.5, 0.1819], ["C", 0.6667, 0.8333, 0.1819], ["C", 0.5, 1.0, 0.1819], ["C", 0.6667, 0.3333, 0.1819], ["C", 0.8333, 0.6667, 0.1819], ["C", 0.8333, 0.1667, 0.1819], ["Si", 1.0, 0.5, 0.224], ["Si", 0.1667, 0.8333, 0.224], ["Si", 0.0, 0.0, 0.224], ["Si", 0.1667, 0.3333, 0.224], ["Si", 0.3333, 0.6667, 0.224], ["Si", 0.3333, 0.1667, 0.224], ["Si", 0.5, 0.5, 0.224], ["Si", 0.6667, 0.8333, 0.224], ["Si", 0.5, 1.0, 0.224], ["Si", 0.6667, 0.3333, 0.224], ["Si", 0.8333, 0.6667, 0.224], ["Si", 0.8333, 0.1667, 0.224], ["C", 0.1667, 0.6667, 0.238], ["C", 0.3333, 0.0, 0.238], ["C", 0.1667, 0.1667, 0.238], ["C", 0.3333, 0.5, 0.238], ["C", 0.5, 0.8333, 0.238], ["C", 0.5, 0.3333, 0.238], ["C", 0.6667, 0.6667, 0.238], ["C", 0.8333, 0.0, 0.238], ["C", 0.6667, 0.1667, 0.238], ["C", 0.8333, 0.5, 0.238], ["C", 0.0, 0.8333, 0.238], ["C", 0.0, 0.3333, 0.238], ["H", 0.1667, 0.6667, 0.2618], ["H", 0.3333, 0.0, 0.2618], ["H", 0.1667, 0.1667, 0.2618], ["H", 0.3333, 0.5, 0.2618], ["H", 0.5, 0.8333, 0.2618], ["H", 0.5, 0.3333, 0.2618], ["H", 0.6667, 0.6667, 0.2618], ["H", 0.8333, 0.0, 0.2618], ["H", 0.6667, 0.1667, 0.2618], ["H", 0.8333, 0.5, 0.2618], ["H", 0.0, 0.8333, 0.2618], ["H", 0.0, 0.3333, 0.2618], ["Zr", 0.0674, 0.8775, 0.9312], ["O", 0.4158, 0.0894, 0.7539], ["O", 0.653, 0.3443, 0.6446], ["O", 0.2099, 0.2094, 0.7551], ["Zr", 0.0003, 0.1571, 0.9398], ["O", 0.4943, 0.5122, 0.6452], ["O", 0.4768, 0.5001, 0.8024], ["O", 0.9812, 0.7183, 0.756], ["Zr", 0.439, 0.9759, 0.9207], ["Zr", 0.4561, 0.3519, 0.674], ["Zr", 0.3585, 0.7831, 0.8561], ["O", 0.9421, 0.959, 0.8284], ["O", 0.3491, 0.4476, 0.6973], ["Si", 0.0253, 0.7339, 0.8734], ["Zr", 0.5215, 0.967, 0.7386], ["O", 0.0321, 0.0094, 0.9644], ["N", 0.1116, 0.9625, 0.7861], ["O", 0.497, 0.9885, 0.869], ["Zr", 0.6687, 0.018, 0.6744], ["O", 0.736, 0.3658, 0.8869], ["O", 0.9801, 0.9389, 0.715], ["O", 0.653, 0.8287, 0.9642], ["O", 0.0317, 0.6708, 0.9067], ["O", 0.9912, 0.3484, 0.9119], ["Zr", 0.3644, 0.0175, 0.6775], ["O", 0.184, 0.2683, 0.8282], ["O", 0.079, 0.1494, 0.8982], ["O", 0.8642, 0.1323, 0.8682], ["O", 0.6831, 0.8052, 0.8634], ["O", 0.482, 0.9844, 0.9632], ["O", 0.9937, 0.4922, 0.9614], ["O", 0.4594, 0.4006, 0.7404], ["Zr", 0.8869, 0.951, 0.8747], ["O", 0.7931, 0.0392, 0.7133], ["O", 0.2703, 0.0001, 0.9188], ["O", 0.7099, 0.771, 0.7359], ["O", 0.8218, 0.1636, 0.646], ["N", 0.5239, 0.5022, 0.9609], ["O", 0.0845, 0.4398, 0.8417], ["Zr", 0.1279, 0.6886, 0.7254], ["O", 0.2034, 0.5946, 0.6988], ["Zr", 0.0559, 0.1121, 0.7975], ["Zr", 0.9061, 0.2433, 0.7418], ["Zr", 0.5642, 0.6037, 0.7635], ["N", 0.5593, 0.1104, 0.7016], ["O", 0.3508, 0.1695, 0.6459], ["O", 0.7004, 0.1866, 0.7519], ["Zr", 0.8246, 0.4591, 0.6736], ["O", 0.1549, 0.7453, 0.8526], ["O", 0.3163, 0.6504, 0.6449], ["O", 0.2972, 0.8153, 0.7558], ["Zr", 0.1737, 0.5808, 0.9282], ["O", 0.0466, 0.8911, 0.883], ["N", 0.6365, 0.8292, 0.6511], ["Zr", 0.4571, 0.6783, 0.676], ["O", 0.5605, 0.4413, 0.8583], ["O", 0.496, 0.3206, 0.9131], ["O", 0.8899, 0.5568, 0.8003], ["Zr", 0.2724, 0.4636, 0.8077], ["O", 0.2079, 0.6087, 0.7955], ["Si", 0.284, 0.3667, 0.7346], ["Zr", 0.1032, 0.4041, 0.6793], ["O", 0.9937, 0.9741, 0.6475], ["O", 0.1522, 0.814, 0.9636], ["N", 0.4898, 0.842, 0.7022], ["O", 0.3568, 0.1836, 0.7034], ["O", 0.8952, 0.0403, 0.7613], ["O", 0.7026, 0.5901, 0.9041], ["Zr", 0.6055, 0.6259, 0.8389], ["O", 0.1541, 0.3177, 0.9632], ["O", 0.7039, 0.4792, 0.7562], ["O", 0.1743, 0.8545, 0.6469], ["O", 0.3578, 0.2021, 0.9642], ["N", 0.6533, 0.3321, 0.9617], ["O", 0.9482, 0.6377, 0.6982], ["Zr", 0.5652, 0.2758, 0.7339], ["O", 0.8507, 0.6977, 0.9633], ["O", 0.1676, 0.3284, 0.6456], ["O", 0.4987, 0.0025, 0.6448], ["O", 0.3326, 0.7695, 0.9045], ["Si", 0.8423, 0.9345, 0.7318], ["O", 0.7342, 0.7063, 0.7988], ["Zr", 0.1063, 0.3269, 0.8769], ["O", 0.8978, 0.3408, 0.6978], ["Si", 0.5032, 0.3395, 0.9495], ["O", 0.8877, 0.6822, 0.8503], ["N", 0.8393, 0.1727, 0.9611], ["O", 0.3069, 0.6463, 0.9623], ["Si", 0.3482, 0.762, 0.7859], ["O", 0.3151, 0.4959, 0.7587], ["Zr", 0.9441, 0.4033, 0.8106], ["Zr", 0.2019, 0.0186, 0.7451], ["O", 0.3968, 0.868, 0.8141], ["O", 0.0171, 0.2944, 0.7846], ["Zr", 0.6958, 0.1662, 0.8677], ["O", 0.2528, 0.4945, 0.8983], ["O", 0.9948, 0.4805, 0.6462], ["O", 0.4963, 0.7696, 0.7721], ["O", 0.952, 0.4633, 0.7525], ["Si", 0.6247, 0.4296, 0.8901], ["Zr", 0.6903, 0.6952, 0.9402], ["Zr", 0.007, 0.835, 0.6763], ["O", 0.1103, 0.3108, 0.7199], ["Si", 0.8717, 0.5511, 0.7639], ["O", 0.6403, 0.419, 0.6969], ["Zr", 0.8034, 0.3122, 0.9363], ["Zr", 0.9461, 0.7815, 0.8078], ["N", 0.195, 0.8863, 0.7058], ["O", 0.7632, 0.2614, 0.8272], ["O", 0.4022, 0.6219, 0.8406], ["O", 0.6568, 0.1275, 0.9131], ["O", 0.8628, 0.8985, 0.9192], ["O", 0.8538, 0.6578, 0.6473]]}, "definitions": "The barrier for holes is the channel's valence edge less the insulator's, and that for electrons is the insulator's conduction edge less the channel's. By our own rule, the glass's valence edge passes over one filled level for every 20 anions, which in oxides usually puts it 0.2 to 0.7 eV under the highest, and with nitrogen can put it further. Its conduction edge passes over up to as many empty levels that are spread over fewer than ten atoms.", "run_times": ["r²SCAN and HSE06 on the channel's crystal (8 atoms): 8 s on 16 vCPUs (Intel Xeon).", "melt, quench and vibrations of the glass with PET-MAD, 6 runs (102 atoms): 1,343 to 1,429 s each on 4 vCPUs (AMD EPYC).", "r²SCAN relaxation of the glass in the DFT code, 6 runs (102 atoms): 193 to 798 s each on 16 vCPUs (AMD EPYC, Intel Xeon).", "levels of the glass in the DFT code, once with HSE06 and twice with dielectric-dependent PBE0, 6 runs (102 atoms): 221 to 523 s each on 16 vCPUs (AMD EPYC, Intel Xeon).", "melt and quench of the insulator on the channel with PET-MAD, 10 runs (281 atoms): 931 to 1,054 s each on 16 vCPUs (AMD EPYC, Intel Xeon).", "r²SCAN relaxation of the stack in the DFT code, 10 runs (377 atoms): 190 to 599 s each on 16 vCPUs (Intel Xeon)."]}